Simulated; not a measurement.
{"formula": "ScMn6Al6", "space_group": "Imm2", "property": "relaxed structure and formation energy", "method": {"name": "r²SCAN", "program": "dft", "known_error": "On magnetic metals in our tests, it missed measured formation enthalpies by 0.08 eV per atom and volumes by 2% on average. Its competing phases and elements may have used any of our builds. Put on one zero, their energies agreed within 0.13 meV per atom in nine of ten, but about one magnetic run in fifty ended in another state."}, "notes": ["A learned potential took the relaxation's first steps, and DFT finished it. No distortion of lower symmetry was looked for, except any that an order of spins or orbitals brings, so the crystal may be unstable against one.", "The hull is built from a list of measured and predicted phases of these elements, in the same method. Most of those were relaxed by a learned potential and then loosely by DFT, which in a few left the potential's cell as it was.", "In our tests the cohesive energies of 22 transition metals missed by 0.4 eV per atom on average, and a compound carries its elements' errors in proportion.", "The states at the Fermi level are averaged over about 0.1 eV.", "A label such as Mn1 counts that element's sites, in the structure's order.", "The formation energy is relative to hcp Sc (ferromagnetic in r²SCAN, unlike the real metal; the moments lower that metal by about 40 meV per Sc atom), antiferromagnetic δ-Mn (lower in r²SCAN than its usual form) and fcc Al.", "r²SCAN can give a metal moments that are too large, or that the real one lacks, and can choose the wrong order.", "r²SCAN's large moments on Mn made several metals' volumes over 5% too large in our tests."], "structure": {"cell": {"a": 8.653, "b": 8.92, "c": 5.079}, "sites": [["Sc", "2a", 0, 0, 0], ["Mn", "4c", 0.2384, 0, 0.4875], ["Mn", "8e", 0.2491, 0.2548, 0.7582], ["Al", "4c", 0.3388, 0, 0.9716], ["Al", "4d", 0, 0.1824, 0.5105], ["Al", "4d", 0, 0.3477, 0.0245]], "relaxed_in": "r²SCAN", "before_relaxation": {"source": "a calculated one from the Alexandria database", "space_group": "Immm", "cell": {"a": 4.896, "b": 8.441, "c": 8.545}, "sites": [["Sc", "2a", 0, 0, 0], ["Mn", "4j", 0.5, 0, 0.24], ["Mn", "8k", 0.25, 0.25, 0.25], ["Al", "4g", 0, 0.3438, 0], ["Al", "4h", 0, 0.3133, 0.5], ["Al", "4i", 0, 0, 0.3382]]}}, "values": {"formation_energy_eV_per_atom": -0.293, "energy_above_hull_meV_per_atom": 51, "cohesive_energy_eV_per_atom": 3.75, "band_gap_eV": 0.0, "states_at_fermi_level_per_eV_per_atom": 0.46, "unenhanced_sommerfeld_coefficient_mJ_per_K2_per_mol_of_atoms": 1.08, "density_g_per_cm3": 4.54, "volume_Å3_per_atom": 15.08, "magnetic_order": "antiferromagnetic", "kind_of_order_is_decided_in_this_method": true, "net_moment_μB_per_formula_unit": 0.0, "dimensions_of_bonding": 3, "is_polar": true, "nearest_neighbours_Å": {"Mn–Mn": 2.48, "Mn–Al": 2.58, "Sc–Al": 2.94}, "neighbours": {"Sc": "8 Al at 2.94 to 3.10 Å and 12 Mn at 3.22 to 3.36 Å", "Mn1": "4 Mn (2 at 2.48 and 2 at 2.66 Å), 6 Al at 2.61 to 2.76 Å and 2 Sc at 3.22 and 3.32 Å [distorted icosahedron]", "Mn2": "4 Mn (1 at 2.48, 2 at 2.54 and 1 at 2.66 Å), 6 Al at 2.58 to 2.74 Å and 2 Sc at 3.35 and 3.36 Å [distorted icosahedron]", "Al1": "6 Mn at 2.61 to 2.76 Å, 5 Al (1 at 2.79, 2 at 2.99 and 2 at 3.16 Å) and 1 Sc at 2.94 Å", "Al2": "6 Mn (4 at 2.58 and 2 at 2.63 Å), 5 Al at 2.87 to 3.25 Å and 2 Sc at 2.97 and 3.06 Å", "Al3": "6 Mn (2 at 2.64, 2 at 2.65 and 2 at 2.68 Å), 5 Al at 2.72 to 3.00 Å and 1 Sc at 3.10 Å"}, "lowest_mixture_of_other_formulas": [{"formula": "MnAl", "space_group": "P4/mmm", "share_of_atoms": 0.718, "formation_energy_eV_per_atom": -0.324, "structure_is_from": "the Materials Project"}, {"formula": "Sc6Mn5Al7", "space_group": "P6_3/mcm", "share_of_atoms": 0.231, "formation_energy_eV_per_atom": -0.44, "structure_is_by_analogy": true}, {"formula": "Mn3Al", "space_group": "I4/mmm", "share_of_atoms": 0.051, "formation_energy_eV_per_atom": -0.186, "structure_is_from": "our own calculations"}], "energy_above_that_mixture_meV_per_atom": 51}, "notes_on_the_results": {"notes": ["The crystal's relaxation began in space group Immm with 13 atoms in the primitive cell, and didn't keep that symmetry.", "No other structure of this formula was found to lie lower."]}, "run_times": {"relaxation_and_ground_state": ["The learned potential PET-OMat, first guess at the structure, which DFT may not use (13 atoms): 8 s on 4 vCPUs (AMD EPYC).", "r²SCAN single point, 2 runs (13 atoms, spin-polarised): 21 s (48 k-points) and 40 s (160 k-points, light settings) on 4 vCPUs (AMD EPYC).", "r²SCAN relaxation, 3 runs (spin-polarised): from 17 s (13 atoms, 180 k-points, 6 steps) to 54 s (26 atoms, 90 k-points, 7 steps) on 16 vCPUs (AMD EPYC), summing to 1.7 min.", "r²SCAN single point, 3 runs (13 atoms, 160 k-points, spin-polarised, light settings): 16 to 22 s each on 4 vCPUs (AMD EPYC), summing to 55 s.", "r²SCAN single point, 17 runs (spin-polarised): from 7 s (13 atoms, 160 k-points, light settings) to 31 s (26 atoms, 224 k-points) on 16 vCPUs (AMD EPYC), summing to 4.2 min.", "r²SCAN single point with band energies (26 atoms, 224 k-points, bands at 142 k-points, spin-polarised): 1.9 min on 16 vCPUs (AMD EPYC).", "Together these used 2.2 vCPU-hours."]}}